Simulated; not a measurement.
{"formula": "Ca2MnPd3As4", "space_group": "P-4m2", "property": "electric field gradients and quadrupole couplings", "method": {"name": "r²SCAN", "program": "dft", "known_error": "In our tests on 74 crystals, none a known magnet or with a U, 83 quadrupole couplings lay typically 10% from the measured ones, but small ones can be far off, and in four salts with nearly degenerate d orbitals Fe's Mössbauer splittings were mostly 1.6 to 3 times too large."}, "notes": ["The gradients are for atoms at rest. Vzz is the tensor's principal value of largest size. A coupling is the size of eQVzz/h, for the isotope's tabulated quadrupole moment Q (Stone, IAEA, INDC(NDS)-0833, 2021). A site's number counts its element's sites in the structure's order.", "The remaining notes are on the crystal's structure and ground state.", "A non-collinear magnetic order, of which none was calculated, may be lower.", "r²SCAN can give a metal moments that are too large, or that the real one lacks, and can choose the wrong order."], "caution": "Some of these results are doubtful; see the notes after them.", "values": {"sites": {"Ca": {"Vzz_1e21_V_per_m2": 0.99, "asymmetry": 0.04, "isotope": "43Ca", "quadrupole_coupling_size_MHz": 0.972, "highest_NQR_line_MHz": 0.208}, "Mn": {"Vzz_1e21_V_per_m2": 0.22, "asymmetry": 0.38, "isotope": "55Mn", "quadrupole_coupling_size_MHz": 1.79, "highest_NQR_line_MHz": 0.523}, "Pd1": {"Vzz_1e21_V_per_m2": null}, "Pd2": {"Vzz_1e21_V_per_m2": null}, "As1": {"Vzz_1e21_V_per_m2": -12.8, "asymmetry": 0.07, "Vzz_axis": "along c", "isotope": "75As", "quadrupole_coupling_size_MHz": 96.6, "highest_NQR_line_MHz": 48.3}, "As2": {"Vzz_1e21_V_per_m2": -15.1, "asymmetry": 0.01, "Vzz_axis": "along c", "isotope": "75As", "quadrupole_coupling_size_MHz": 114, "highest_NQR_line_MHz": 56.8}, "As3": {"Vzz_1e21_V_per_m2": 6.29, "asymmetry": 0.7, "Vzz_axis": "at right angles to c", "isotope": "75As", "quadrupole_coupling_size_MHz": 47.3, "highest_NQR_line_MHz": 25.5}}}, "structure": {"cell": {"a": 4.202, "c": 10.833}, "sites": [["Ca", "2g", 0, 0.5, 0.2513], ["Mn", "1a", 0, 0, 0], ["Pd", "1b", 0.5, 0.5, 0], ["Pd", "2g", 0, 0.5, 0.6331], ["As", "1c", 0.5, 0.5, 0.5], ["As", "1d", 0, 0, 0.5], ["As", "2g", 0, 0.5, 0.8613]], "relaxed_in": "r²SCAN", "starting_structure": "a calculated one from the Alexandria database"}, "ground_state": {"method": "r²SCAN", "program": "dft", "energy_above_hull_meV_per_atom": 51, "magnetic_order": "antiferromagnetic"}, "notes_on_the_results": {"notes": ["In 10²¹ V/m², Vzz comes out as +0.5 (asymmetry 0.59) at Pd1 and −6.63 (asymmetry 0.06) at Pd2. That isn't given as a value, since it's what is left of large parts that cancel, on which our codes have disagreed.", "By Löwdin's projections, As1's p orbital along the axis of Vzz holds 1.35 electrons, and the two across it 1.08 each on average; As2's p orbital along the axis of Vzz holds 1.36 electrons, and the two across it 1.07 each on average; As3's p orbital along the axis of Vzz holds 1.32 electrons, and the two across it 1.39 each on average. These counts move charge from anions to cations, so they compare only between sites with like neighbours, and to about 0.03 electron. In our tests such counts followed large changes of a gradient, but not always those of about 10%.", "At Ca and Mn, a coarser mesh of k-points may change the gradient by up to a quarter, or by 0.04 × 10²¹ V/m² where it is small.", "The gradients are those of the magnetic state, whose order, uneven filling of the orbitals or slight distortion can give a site a gradient or an asymmetry that the structure's symmetry forbids. Where it makes a site's atoms differ, the largest is given. Vzz runs from +6.05 to +6.29 at As3, from +0.88 to +0.99 at Ca and from −6.63 to −6.28 at Pd2. An NQR line leaves out the hyperfine field of that order, which would split it.", "The remaining notes are on the crystal's structure and ground state.", "In its magnetic order, a distortion strains the crystal by up to 0.6% and shifts atoms by up to 0.03 Å, which is averaged out in the structure that is given."]}, "run_times": {"this_property": ["r²SCAN single point with electric field gradients, 2 runs (20 atoms, spin-polarised): 63 s (240 k-points) and 1.8 min (486 k-points) on 16 vCPUs (AMD EPYC).", "r²SCAN single point (20 atoms, 288 k-points, spin-polarised): 90 s on 16 vCPUs (AMD EPYC).", "Together these used 70 vCPU-minutes."]}}